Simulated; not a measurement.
{"formula": "Ag2CuTaTe4", "space_group": "P-42m", "property": "spin–orbit splittings at the band edges", "method": {"name": "r²SCAN with spin–orbit coupling", "program": "dft", "known_error": "In our tests on 11 semiconductors with no atom heavier than tellurium, r²SCAN's split-off energies were typically 5% under the measured ones (in Carrier and Wei, arXiv:cond-mat/0403409), while its gaps are usually too narrow, and its spin splittings have had only one test against measurement (Sakano et al., arXiv:1205.3005)."}, "notes": ["The bands, and so the gap, were made self-consistent with spin–orbit coupling, with no atom moved.", "Coordinates of k are in the reciprocal axes of the conventional cell.", "The remaining notes are on the crystal's structure and ground state.", "r²SCAN+rVV10 puts Cu's and Ag's filled d levels too high, so such a compound's gap is typically 0.6 to 1.1 eV too narrow, and can close."], "values": {"r²SCAN_gap_without_the_coupling_eV": 1.3, "r²SCAN_gap_with_the_coupling_eV": 1.22, "valence_top_at": "A", "conduction_bottom_at": "near k = (0.5, 0, 0.06)", "valence_split_off_energy_eV": 0.29, "valence_spin_splitting_meV": 0, "valence_spin_splitting_coefficient_α_eV_Å": 0.22, "conduction_spin_splitting_meV": 75, "conduction_spin_splitting_coefficient_α_eV_Å": 0.58}, "structure": {"cell": {"a": 6.309, "c": 5.967}, "sites": [["Ag", "2e", 0.5, 0, 0], ["Cu", "1b", 0.5, 0.5, 0.5], ["Ta", "1d", 0.5, 0.5, 0], ["Te", "4n", 0.2587, 0.2587, 0.2683]], "relaxed_in": "r²SCAN+rVV10", "starting_structure": "a calculated one, made by putting other elements into a structure from the Materials Project or the Crystallography Open Database and relaxing it with the learned potential PET-OMat"}, "ground_state": {"method": "r²SCAN+rVV10", "program": "dft", "energy_above_hull_meV_per_atom": 0, "magnetic_order": "none"}, "notes_on_the_results": {"notes": ["Without the coupling, the valence edge at A has three levels within 129 meV. With it, the second pair of levels there lies 99 meV lower than the first, and the third 352 meV lower. That fits one threefold level which the crystal field has split, with a split-off energy of 286 meV, though the levels' orbitals weren't examined.", "Without the coupling, the conduction edge isn't a threefold level that lies clear of the other bands, so it gets no split-off energy.", "Spins at the valence edge: the band's two branches lie within 1 meV of each other. Near A they part by 2αk, with a linear coefficient α of 0.22 eV Å across [0 0 1] and next to nothing along it. The spins turn the opposite way to k as k goes round the point, in Dresselhaus's pattern. Their component along any one axis makes up at most 50% of their squared length, with each direction of k weighted by its splitting squared. Rashba's pattern makes up 0% of the spins' squared length, with the same weights.", "Spins at the conduction edge: the band's two branches lie 75 meV apart. The edge lies 0.066 Å⁻¹ from X, where time reversal makes them meet, and 16 meV lower than the band there. Near X they part by 2αk, with a linear coefficient α of 0.58 eV Å along [0 0 1], 0.36 along [0 1 0], and next to nothing at right angles to both. The spins turn the opposite way to k as k goes round the point, in Dresselhaus's pattern. Their component along any one axis makes up at most 73% of their squared length, with each direction of k weighted by its splitting squared. Rashba's pattern makes up 0% of the spins' squared length, with the same weights."]}, "run_times": {"this_property": ["r²SCAN single point, 2 runs (8 atoms): 9 s (36 k-points) and 21 s (180 k-points) on 4 vCPUs (AMD EPYC).", "r²SCAN single point with band energies, 3 runs (8 atoms, 36 k-points): from 17 s (bands at 13 k-points) to 32 s (bands at 56 k-points) on 4 vCPUs (AMD EPYC), summing to 69 s.", "r²SCAN+SOC single point with band energies (8 atoms, 36 k-points, with a search for the band edges over many further k-points): 40 s on 16 vCPUs (AMD EPYC).", "Together these used 17 vCPU-minutes."]}}